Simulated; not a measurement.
{"formula": "Y2S3", "space_group": "Pnma", "property": "quasiparticle band gap", "method": {"name": "G₀W₀ from r²SCAN, without phonons or spin–orbit coupling, but for the values that name the coupling", "program": "dft", "known_error": "In our tests on 44 semiconductors without heavy atoms, none an oxide, G₀W₀ from r²SCAN missed the measured band gap by 0.15 eV on average, and was more often too wide."}, "notes": ["For the gap with spin–orbit coupling, each band edge is moved as the coupling moves it in r²SCAN.", "The DFT code gives the quasiparticle levels, and our own scripts extrapolate them in plane waves and k-points and interpolate them onto a denser mesh of k-points.", "The remaining notes are on the crystal's structure and ground state.", "A real form can lie above another if it is made at high pressure or temperature. DFT can also misrank two forms, as r²SCAN puts rutile above anatase, and hcp Co above bcc."], "caution": "Some of these results are doubtful; see the notes after them.", "structure": {"cell": {"a": 10.638, "b": 3.872, "c": 10.512}, "sites": [["Y", "4c", 0.0099, 0.25, 0.1869], ["Y", "4c", 0.1916, 0.25, 0.5046], ["S", "4c", 0.1188, 0.25, 0.9445], ["S", "4c", 0.273, 0.25, 0.1949], ["S", "4c", 0.4535, 0.25, 0.8729]], "relaxed_in": "r²SCAN", "starting_structure": "a calculated one from the Materials Project"}, "values": {"band_gap_eV": 1.83, "gap_type": "direct", "valence_top_at": "Γ", "conduction_bottom_at": "Γ", "least_direct_gap_eV": 1.83, "numerical_error_eV": 0.06, "quasiparticle_weight_at_valence_top": 0.77, "quasiparticle_weight_at_conduction_bottom": 0.8, "gap_between_the_same_states_in_r²SCAN_eV": 0.99, "gap_between_the_same_states_with_bare_exchange_eV": 7.3, "band_gap_with_spin_orbit_eV": 1.83, "least_direct_gap_with_spin_orbit_eV": 1.83}, "measured": ["Measured on Y2S3 (monoclinic, P21/m): band gap 2.58 eV."], "ground_state": {"method": "r²SCAN", "program": "dft", "energy_above_hull_meV_per_atom": 17, "band_gap_eV": 0.99, "magnetic_order": "none"}, "notes_on_the_results": {"notes": ["Those differ slightly, which adds to the error of any difference between the runs, and can by itself fail a check.", "On 32 k-points, with the screening and the empty bands cut off at 100 eV, G₀W₀'s gap is an unconverged 1.64 eV. Extrapolating the mesh, from 20 and 32 points, changes that by 0.00 eV. Extrapolating the basis, by runs with harder PAW files and cutoffs of up to 260 eV on a coarser mesh, and by a remainder that is fitted to higher cutoffs in small cells, changes it by +0.19 eV. The numerical error is about ±0.06 eV, mostly from the basis.", "Spin–orbit coupling changes r²SCAN's gap by under 0.02 eV.", "The remaining notes are on the crystal's structure and ground state.", "The crystal lies 17 meV per atom above another structure of this formula, one built by analogy with a form of Tm₂S₃, in space group Ia-3.", "Another structure of this formula, a measured one (COD 4030479) in space group P2_1/m, lies 7 meV per atom below the crystal."]}, "run_times": {"this_property": ["G₀W₀@r²SCAN quasiparticle energies with their ground state (20 atoms, 20 k-points, 1,063 bands, 100 eV screening cutoff): 81 s on 16 vCPUs (AMD EPYC).", "G₀W₀@r²SCAN quasiparticle energies with their ground state (20 atoms, 32 k-points, 1,063 bands, 100 eV screening cutoff): 68 s on 60 vCPUs (Intel Xeon).", "G₀W₀@r²SCAN quasiparticle energies with their ground state (20 atoms, 2 k-points, 1,063 bands, 100 eV screening cutoff): 42 s on 4 vCPUs (AMD EPYC).", "G₀W₀@r²SCAN quasiparticle energies with their ground state (20 atoms, 2 k-points, 1,138 bands, 105 eV screening cutoff): 4.8 min on 4 vCPUs (AMD EPYC).", "G₀W₀@r²SCAN quasiparticle energies with their ground state (20 atoms, 2 k-points, 2,164 bands, 165 eV screening cutoff): 4.3 min on 16 vCPUs (AMD EPYC).", "G₀W₀@r²SCAN quasiparticle energies with their ground state (20 atoms, 2 k-points, 4,202 bands, 260 eV screening cutoff): 6.6 min on 60 vCPUs (AMD EPYC).", "r²SCAN single point with band energies (20 atoms, 72 k-points, bands at 14 k-points): 9 s on 16 vCPUs (AMD EPYC).", "r²SCAN+SOC single point with band energies (20 atoms, 32 k-points, with a search for the band edges over many further k-points): 26 s on 16 vCPUs (AMD EPYC).", "Together these used 9.8 vCPU-hours."]}}